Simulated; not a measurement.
{"formula": "Ba2P2Se6", "space_group": "P2_1/c", "property": "relaxed structure and formation energy", "method": {"name": "r²SCAN+rVV10", "program": "dft", "known_error": "On compounds with a large volume per atom in our tests, it missed measured formation enthalpies by 0.06 eV per atom and volumes by 1.7% on average. Its competing phases and elements may have used one too. Put on one zero, their energies agreed within 0.13 meV per atom in nine of ten, but about one magnetic run in fifty ended in another state."}, "notes": ["A learned potential took the relaxation's first steps, and DFT finished it. No distortion of lower symmetry was looked for, except any that an order of spins or orbitals brings, so the crystal may be unstable against one.", "The hull is built from a list of measured and predicted phases of these elements, in the same method. Most of those were relaxed by a learned potential and then loosely by DFT, which in a few left the potential's cell as it was.", "A label such as Se1 counts that element's sites, in the structure's order.", "The formation energy is relative to bcc Ba, black P (measured enthalpies usually start from red P or else from white P, which lies higher) and trigonal Se.", "The gap in r²SCAN+rVV10 is typically 20 to 30% too narrow, by our tests."], "caution": "Some of these results are doubtful; see the notes after them.", "structure": {"cell": {"a": 7.045, "b": 7.857, "c": 12.437, "beta": 123.68}, "sites": [["Ba", "4e", 0.2099, 0.0921, 0.2499], ["P", "4e", 0.1049, 0.6117, 0.0598], ["Se", "4e", 0.1455, 0.2022, 0.9633], ["Se", "4e", 0.2839, 0.7063, 0.9734], ["Se", "4e", 0.3257, 0.5175, 0.2571]], "relaxed_in": "r²SCAN+rVV10", "before_relaxation": {"source": "a measured one from the Crystallography Open Database", "space_group": "P2_1/c", "cell": {"a": 7.046, "b": 7.862, "c": 12.44, "beta": 123.66}, "sites": [["Ba", "4e", 0.2101, 0.0906, 0.2496], ["P", "4e", 0.1039, 0.6113, 0.0596], ["Se", "4e", 0.1466, 0.2032, 0.9636], ["Se", "4e", 0.2835, 0.7062, 0.9741], ["Se", "4e", 0.3232, 0.5176, 0.2566]]}}, "values": {"formation_energy_eV_per_atom": -1.215, "energy_above_hull_meV_per_atom": 0, "cohesive_energy_eV_per_atom": 3.99, "band_gap_eV": 2.54, "gap_is_direct": false, "least_direct_gap_eV": 2.62, "density_g_per_cm3": 4.7, "volume_Å3_per_atom": 28.64, "magnetic_order": "none", "dimensions_of_bonding": 3, "is_polar": false, "nearest_neighbours_Å": {"P–Se": 2.18, "Ba–Se": 3.35}, "neighbours": {"Ba": "9 Se at 3.35 to 3.77 Å", "P": "3 Se (2 at 2.18 and 1 at 2.19 Å) and 1 P at 2.25 Å", "Se1": "1 P at 2.18 Å and 3 Ba (1 at 3.35, 1 at 3.36 and 1 at 3.45 Å)", "Se2": "1 P at 2.19 Å and 3 Ba (1 at 3.41, 1 at 3.43 and 1 at 3.45 Å)", "Se3": "1 P at 2.18 Å and 3 Ba (1 at 3.37, 1 at 3.43 and 1 at 3.77 Å)"}, "shortest_distances_of_other_pairs_Å": {"Ba–P": 3.96}, "lowest_mixture_of_other_formulas": [{"formula": "Ba3P2Se8", "space_group": "P2_1/c", "share_of_atoms": 0.867, "formation_energy_eV_per_atom": -1.307, "structure_is_from": "the Materials Project"}, {"formula": "PSe", "space_group": "P2_1/c", "share_of_atoms": 0.133, "formation_energy_eV_per_atom": -0.082, "structure_is_from": "the Materials Project"}], "energy_above_that_mixture_meV_per_atom": -72}, "measured": ["Measured at an unlisted temperature: a = 7.046 Å, b = 7.862 Å, c = 12.440 Å and β = 123.66° (Jörgens et al., Zeitschrift für anorganische und allgemeine Chemie 629, 429, 2003; COD 1536191). The relaxed volume is 0.1% smaller. In the measured cell, the relaxed fractional coordinates put every atom within 0.02 Å of its measured place.", "Measured: volume 28.68 Å³/atom (diffraction)."], "notes_on_the_results": {"notes": ["Through its 9 Se, Ba shares faces with 2 Ba, edges with 2 Ba and 3 P, and corners with 8 Ba and 3 P. Through its 3 Se, P shares edges with 3 Ba, and corners with 3 Ba.", "Learned potentials relaxed some other structures of this formula and put them higher, and DFT didn't calculate them, so one may still be lower. The nearest is in space group R-3, and is estimated to lie about 55 meV per atom higher.", "The relaxed crystal is itself among the listed phases, one from the Materials Project, and the Materials Project or the COD lists a sample in its space group.", "No moments survive from a start with parallel spins.", "The band gap is indirect, from the zone-boundary point k = (0.5, 0, 0) to a point near k = (0.15, 0.34, −0.54). The least direct gap lies at the zone-boundary point k = (0.5, 0, 0). Here k is in the reciprocal axes of the conventional cell."]}, "run_times": {"relaxation_and_ground_state": ["r²SCAN+rVV10 single point, 2 runs (20 atoms): 17 s (72 k-points) and 21 s (24 k-points, spin-polarised) on 16 vCPUs.", "r²SCAN+rVV10 relaxation (20 atoms, 24 k-points, 5 steps): 18 s on 16 vCPUs (Intel Xeon).", "r²SCAN+rVV10 single point with band energies, 3 runs (20 atoms, 24 k-points): from 12 s (bands at 15 k-points) to 21 s (bands at 65 k-points) on 16 vCPUs (AMD EPYC), summing to 54 s.", "Together these used 29 vCPU-minutes."]}}